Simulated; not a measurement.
{"formula": "Ti2FeNiSb2", "space_group": "R3m", "property": "surface energy and band edges", "of": {"face": "(0 1 -1 2)", "terminations": ["2 Ti, with FeNi at 0.84 Å beneath it as cut", "2 Sb, with FeNi at 0.86 Å beneath it as cut"]}, "method": {"name": "r²SCAN on a slab, with HSE06 for the band edges that are marked so", "program": "dft", "known_error": "In our tests on ten faces, ionisation energies were on average 0.4 eV off in HSE06 and 0.8 in r²SCAN, and up to 1.1 and 1.7 too low (MgO), and seven faces' affinities 0.3 and 0.4 eV off on average, and up to 0.9 and 1.2; the surface energy is untested."}, "notes": ["The slab has no spin, so any moment that Fe or Ni would take up at the face is left out.", "The band edges given are the crystal's own.", "The surface stress is rough: in our test on one face of a metal, it went from 0.8 to 1.9 N/m with the mesh and the thickness.", "The slab's two sides differ, so its energy and stress are their means, and any pair of numbers is in the order of the terminations.", "The slab is bare and stoichiometric. A learned potential (PET-OMat) chose its cut and starting positions, from which r²SCAN relaxed it, with its middle held. A reconstruction may have been missed.", "The values leave out spin–orbit coupling."], "caution": "Some of these results are doubtful; see the notes after them.", "values": {"mean_surface_energy_J_per_m2": 1.86, "ionisation_energy_eV": [3.9, 4.92], "electron_affinity_eV": [2.81, 3.82], "ionisation_energy_hse06_eV": [4.27, 5.12], "electron_affinity_hse06_eV": [2.76, 3.61], "work_function_eV": [3.6, 4.62], "mean_tensile_surface_stress_averaged_over_directions_N_per_m": 1.1, "outer_atoms_move_out_from_slab_middle_A": [{"Ti": -0.11}, {"Sb": -0.11}]}, "structure": {"cell": {"a": 4.176, "c": 20.228}, "sites": [["Ti", "3a", 0, 0, 0], ["Ti", "3a", 0, 0, 0.4927], ["Fe", "3a", 0, 0, 0.1182], ["Ni", "3a", 0, 0, 0.6221], ["Sb", "3a", 0, 0, 0.2447], ["Sb", "3a", 0, 0, 0.7483]], "relaxed_in": "r²SCAN", "starting_structure": "a calculated one from the Materials Project", "slab": {"atoms": 42, "thickness_A": 23.8, "surface_cell": {"a": 4.18, "b": 7.16, "gamma": 90.0}}}, "ground_state": {"method": "r²SCAN", "program": "dft", "energy_above_hull_meV_per_atom": 0, "magnetic_order": "none"}, "notes_on_the_results": {"notes": ["The slab has no gap, because its faces have states of their own or charge passes between them. Moments or a larger reconstruction could open a gap and lower the energy.", "HSE06 was run on a mesh that is coarse for a slab with no gap, so its band edges are less sure.", "The cut breaks 20.1 Ti–Sb (2.88 to 3.00 Å), 3.3 Fe–Sb (2.52 Å), 3.3 Ni–Sb (2.57 Å), 3.3 Ti–Fe (2.55 Å) and 3.3 Ti–Ni (2.57 Å) bonds per nm², for the two new faces together.", "The remaining notes are on the crystal's structure and ground state.", "Without spin–orbit coupling, a narrow gap in r²SCAN of a compound of Sb, Te, Hg or Tl can be too wide as well as too narrow."]}, "run_times": {"this_property": ["The learned potential PET-OMat, first guess at the structure, which DFT may not use (6 atoms): 7 s on 4 vCPUs (Intel Xeon).", "The learned potential PET-OMat, screening and relaxations of candidate slabs, 3 runs (at most 128 atoms): from 41 s (1 face) to 2.3 min (13 faces) on 16 vCPUs, summing to 3.7 min.", "r²SCAN single point, 12 runs: from 10 s (6 atoms, 100 k-points) to 3.2 min (6 atoms, 2,080 k-points) on 4 vCPUs (Intel Xeon), summing to 12 min.", "r²SCAN single point, 14 runs (cell with vacuum): from 18 s (42 atoms, 15 k-points) to 3.8 min (42 atoms, 104 k-points) on 16 vCPUs, summing to 20 min.", "r²SCAN relaxation in a fixed cell (12 atoms, 16 k-points, cell with vacuum, 5 steps): 24 s on 4 vCPUs (Intel Xeon).", "r²SCAN relaxation in a fixed cell, 11 runs (cell with vacuum): from 10 s (12 atoms, 81 k-points, 3 steps) to 1.8 min (24 atoms, 81 k-points, 5 steps) on 16 vCPUs, summing to 8.7 min.", "HSE06 single point with band energies (6 atoms, 196 k-points, bands at 4 k-points): 31 s on 16 vCPUs (AMD EPYC).", "r²SCAN single point with band energies, 2 runs (6 atoms, bands at 1 k-point): 6 s (64 k-points) and 10 s (196 k-points) on 4 vCPUs (Intel Xeon).", "r²SCAN single point with band energies (36 atoms, 104 k-points, bands at 32 k-points, cell with vacuum): 1.7 min on 16 vCPUs (AMD EPYC).", "HSE06 single point, 4 runs (cell with vacuum): from 22 s (12 atoms, 25 k-points) to 2.1 min (24 atoms, 15 k-points) on 16 vCPUs, summing to 5.8 min.", "Together these used 12 vCPU-hours.", "These runs were for 4 cuts of its faces together."]}}